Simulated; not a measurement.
{"formula": "Ti6AuIn", "space_group": "Pm-3", "property": "orbital make-up of the electronic states", "method": {"name": "r²SCAN, with Löwdin's projections of the states", "program": "our DFT code", "known_error": "In our tests on 61 crystals, our DFT code and VASP agreed within 0.05 eV on a centre and 1 point on a share nine times in ten, but another choice of orbitals often changes a share by 10 to 60% of itself, and typically moves a centre by 0.1 eV, or by 0.3 for an early metal's d and 0.7 for a metal's p."}, "notes": ["Our DFT code projects the states on free atoms' orbitals, made orthogonal by Löwdin's method, and our own script averages over energy, so counts and shares are approximate.", "A shell's centre is the mean energy of the middle 80% of its filled states, over all its element's atoms, and its marks are the means around their 10% and 90% points. Its count includes its share of the bonds, so a formally empty shell has one too.", "Energies are from the Fermi level, and states are counted down to −12 eV, or −17 for Ti 3d, In 5s and In 5p. A shell may have gaps between its marks, so its centre is a mean and needn't be a level. Weight in a distant band can pull a mark far out, and the centre too.", "Densities of states are of both spins, and are converged to about 5%, except beside narrow peaks and in dips. Those at the Fermi level are averaged over about 0.1 eV, so beside a steep edge they take in its tail.", "The rest of the states lies in shells that aren't named, such as most elements' outer s, or in no orbital, as between the atoms. Most metals' empty p shells aren't projected on, so their neighbours' counts and shares take in part of that weight.", "These states are calculated without spin–orbit coupling, which would split Au 5d and In 5p."], "caution": "The crystal's structure or ground state is in some doubt; see the notes after the results.", "structure": {"cell": {"a": 5.16}, "sites": [["Ti", "6f", 0.2437, 0, 0.5], ["Au", "1a", 0, 0, 0], ["In", "1b", 0.5, 0.5, 0.5]], "relaxed_in": "r²SCAN", "starting_structure": "a calculated one from the Open Quantum Materials Database"}, "values": {"filled_shells": {"Ti 3d": {"electrons_per_atom": 3.0, "centre_eV": -1.1, "lower_mark_eV": -3.7, "upper_mark_eV": -0.2}, "Au 5d": {"electrons_per_atom": 9.4, "centre_eV": -5.41, "lower_mark_eV": -5.6, "upper_mark_eV": -4.8}, "In 5s": {"electrons_per_atom": 1.2, "centre_eV": -6.47, "lower_mark_eV": -7.5, "upper_mark_eV": -3.7}, "In 5p": {"electrons_per_atom": 2.8, "centre_eV": -2.46, "lower_mark_eV": -4.2, "upper_mark_eV": -0.9}}, "states_at_the_fermi_level_per_eV_per_atom": 0.93, "mean_states_per_eV_per_atom_in_ranges_from_the_fermi_level": {"−1.5 to 0 eV": 1.31, "−0.3 to 0 eV": 1.15, "0 to 0.3 eV": 0.63, "0 to 1.5 eV": 1.03}, "shares_at_the_fermi_level_percent": {"Ti 3d": 86, "In 5p": 3, "Au 5d": 1, "the rest": 10}, "states_at_the_fermi_level_per_eV_per_atom_of_its_element": {"Ti 3d": 1.07, "Au 5d": 0.088, "In 5s": 0.019, "In 5p": 0.21}}, "ground_state": {"method": "r²SCAN", "program": "our DFT code", "energy_above_hull_meV_per_atom": 14, "magnetic_order": "antiferromagnetic"}, "notes_on_the_results": {"notes": ["Within 1.5 eV of the Fermi level the density of states, per eV and atom and averaged over about 0.1 eV, is highest (1.78) at +0.75 eV. It stays above half of that from +0.33 to +1.18 eV. Within 1.5 eV of the Fermi level it is lowest (0.46) at the upper end of that range.", "The remaining notes are on the crystal's structure and ground state.", "DFT often gives a metal weak moments that the real one lacks, so this one's may not be real.", "In its magnetic order, a distortion strains the crystal by up to 0.3%, which is averaged out in the structure that is given."]}, "run_times": {"this_property": ["Our DFT code, r²SCAN single point with density of states (16 atoms, 175 k-points, 1,053-point k-mesh for the density of states, spin-polarised): 70 s on 16 vCPUs (AMD EPYC)."]}}